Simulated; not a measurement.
{"material": "amorphous La₀.₇Ti₀.₃O₁.₄₁N₀.₁₆ on GaN", "family": "amorphous insulators on GaN and silicon carbide", "design": {"channel": "GaN", "host": "La", "guest": "Ti", "share": 0.3, "nitrogen": 0.1}, "what": "one periodic stack of amorphous La₀.₇Ti₀.₃O₁.₄₁N₀.₁₆ and GaN(0001), with two interfaces", "formula": "Ga120La27Ti12H18N127O63", "method": "Quenched from the melt with the learned potential PET-MAD, and partly relaxed in r²SCAN with the channel's inner planes held. The barriers use this stack's line-up, HSE06 edges for the channel, and dielectric-dependent PBE0 edges for the vibrating glass. The channel is two mirrored halves, whose backs are capped with hydrogen and face each other across a gap.", "check_against_measurements": {"summary": "Barriers for holes were compared with 18 photoemission values from three groups, mostly of simple oxides on GaN. A change of insulator within one group's values was 0.63 eV off, against 1.03 eV for predicting no change, but among the metal oxides alone it was hardly better than predicting no change. Barriers for electrons failed the same check (1.6 eV off, no better than no change), and oxynitrides, the interface's own dipole and the other properties are unchecked.", "properties": {"barrier for holes": {"bar": "missed, with an error in a change of 0.63 eV, where 0.5 was allowed and predicting no change gives 1.03", "least_change_taken_as_resolved": "0.65 eV"}}, "failed": {"barrier for electrons": "an error in a change of 1.63 eV, against a bar of 0.50 and 1.60 for predicting no change"}}, "known_limit": "Against 12 measured cases on GaN and SiC, ten of this method's conduction edges were within about 0.8 eV, as often high as low. MgO's was about 3 eV too low, and that of an oxide of Al and Ti 1.5 eV too high. So a change in the barrier for electrons between insulators was no better than predicting none.", "caveats": ["By our own rule, a cell is partly crystallised if its cations' strongest Bragg peak is over half a perfect crystal's. Glassy ones have 0.15 to 0.4 of it, and some lie between.", "The hybrid's gaps of these glasses can miss those of real films by about 2 eV either way. Silica's is 9.9 eV against a measured 8.9 (Afanas'ev and Stesmans, 2000), and MgO's barriers on GaN are 2.3 eV for holes and 0.1 for electrons, against a measured 1.2 and 2.8 (Supardan and colleagues, 2019)."], "against_photoemission": "This very pair wasn't compared. In the check's La₂O₃ on GaN, the barrier for holes is 0.97 eV below one group's measured value. Nitrogen moves the valence edge, and this design may miss by another amount.", "quench_ps": 13.8, "partly_crystallised": false, "strongest_bragg_peak_of_the_cations": 0.262, "barriers_ev": {"electrons": 1.408, "holes": 0.269}, "r2scan_gap_at_one_k_point_ev": 1.905, "largest_force_left_ev_angstrom": 0.356, "structure_from_learned_potential": {"lattice_angstrom": [[9.567, 5.524, 0.0], [-9.567, 5.524, 0.0], [0.0, 0.0, 46.993]], "sites_fractional": [["Ga", 0.9985, 0.4977, 0.5966], ["Ga", 0.1597, 0.8315, 0.5984], ["Ga", 0.9962, 0.0022, 0.5985], ["Ga", 0.1655, 0.3334, 0.5961], ["Ga", 0.3311, 0.6635, 0.5977], ["Ga", 0.3305, 0.1657, 0.5956], ["Ga", 0.4986, 0.4969, 0.5933], ["Ga", 0.6613, 0.8325, 0.5979], ["Ga", 0.501, 0.0045, 0.5948], ["Ga", 0.6685, 0.339, 0.5966], ["Ga", 0.8259, 0.6707, 0.5975], ["Ga", 0.8304, 0.1677, 0.5958], ["N", 0.1655, 0.6669, 0.5844], ["N", 0.3282, 0.9966, 0.584], ["N", 0.164, 0.1664, 0.5834], ["N", 0.3313, 0.5002, 0.5829], ["N", 0.4948, 0.8325, 0.5841], ["N", 0.4989, 0.3289, 0.5818], ["N", 0.6623, 0.6688, 0.5825], ["N", 0.8285, 0.999, 0.5838], ["N", 0.6661, 0.171, 0.5822], ["N", 0.8353, 0.506, 0.584], ["N", 0.9968, 0.8357, 0.5844], ["N", 0.9982, 0.3326, 0.583], ["Ga", 0.1668, 0.6671, 0.5422], ["Ga", 0.3321, 0.9991, 0.5418], ["Ga", 0.1659, 0.1663, 0.5417], ["Ga", 0.3328, 0.5003, 0.5413], ["Ga", 0.4996, 0.8326, 0.5419], ["Ga", 0.5001, 0.3322, 0.5408], ["Ga", 0.667, 0.6678, 0.5413], ["Ga", 0.8328, 0.9995, 0.5421], ["Ga", 0.6669, 0.1677, 0.5411], ["Ga", 0.8337, 0.5011, 0.542], ["Ga", 0.9997, 0.8339, 0.5424], ["Ga", 0.9997, 0.3333, 0.5414], ["N", 0.0, 0.5, 0.5282], ["N", 0.1667, 0.8333, 0.5282], ["N", 0.0, 0.0, 0.5282], ["N", 0.1667, 0.3333, 0.5282], ["N", 0.3333, 0.6667, 0.5282], ["N", 0.3333, 0.1667, 0.5282], ["N", 0.5, 0.5, 0.5282], ["N", 0.6667, 0.8333, 0.5282], ["N", 0.5, 0.0, 0.5282], ["N", 0.6667, 0.3333, 0.5282], ["N", 0.8333, 0.6667, 0.5282], ["N", 0.8333, 0.1667, 0.5282], ["Ga", 0.0, 0.5, 0.4865], ["Ga", 0.1667, 0.8333, 0.4865], ["Ga", 0.0, 0.0, 0.4865], ["Ga", 0.1667, 0.3333, 0.4865], ["Ga", 0.3333, 0.6667, 0.4865], ["Ga", 0.3333, 0.1667, 0.4865], ["Ga", 0.5, 0.5, 0.4865], ["Ga", 0.6667, 0.8333, 0.4865], ["Ga", 0.5, 0.0, 0.4865], ["Ga", 0.6667, 0.3333, 0.4865], ["Ga", 0.8333, 0.6667, 0.4865], ["Ga", 0.8333, 0.1667, 0.4865], ["N", 0.1667, 0.6667, 0.4729], ["N", 0.3333, 1.0, 0.4729], ["N", 0.1667, 0.1667, 0.4729], ["N", 0.3333, 0.5, 0.4729], ["N", 0.5, 0.8333, 0.4729], ["N", 0.5, 0.3333, 0.4729], ["N", 0.6667, 0.6667, 0.4729], ["N", 0.8333, 1.0, 0.4729], ["N", 0.6667, 0.1667, 0.4729], ["N", 0.8333, 0.5, 0.4729], ["N", 0.0, 0.8333, 0.4729], ["N", 1.0, 0.3333, 0.4729], ["Ga", 0.1667, 0.6667, 0.4313], ["Ga", 0.3333, 1.0, 0.4313], ["Ga", 0.1667, 0.1667, 0.4313], ["Ga", 0.3333, 0.5, 0.4313], ["Ga", 0.5, 0.8333, 0.4313], ["Ga", 0.5, 0.3333, 0.4313], ["Ga", 0.6667, 0.6667, 0.4313], ["Ga", 0.8333, 1.0, 0.4313], ["Ga", 0.6667, 0.1667, 0.4313], ["Ga", 0.8333, 0.5, 0.4313], ["Ga", 0.0, 0.8333, 0.4313], ["Ga", 1.0, 0.3333, 0.4313], ["N", 0.0, 0.5, 0.4176], ["N", 0.1667, 0.8333, 0.4176], ["N", 0.0, 0.0, 0.4176], ["N", 0.1667, 0.3333, 0.4176], ["N", 0.3333, 0.6667, 0.4176], ["N", 0.3333, 0.1667, 0.4176], ["N", 0.5, 0.5, 0.4176], ["N", 0.6667, 0.8333, 0.4176], ["N", 0.5, 0.0, 0.4176], ["N", 0.6667, 0.3333, 0.4176], ["N", 0.8333, 0.6667, 0.4176], ["N", 0.8333, 0.1667, 0.4176], ["Ga", 0.0, 0.5, 0.376], ["Ga", 0.1667, 0.8333, 0.376], ["Ga", 0.0, 0.0, 0.376], ["Ga", 0.1667, 0.3333, 0.376], ["Ga", 0.3333, 0.6667, 0.376], ["Ga", 0.3333, 0.1667, 0.376], ["Ga", 0.5, 0.5, 0.376], ["Ga", 0.6667, 0.8333, 0.376], ["Ga", 0.5, 0.0, 0.376], ["Ga", 0.6667, 0.3333, 0.376], ["Ga", 0.8333, 0.6667, 0.376], ["Ga", 0.8333, 0.1667, 0.376], ["N", 0.1667, 0.6667, 0.3624], ["N", 0.3333, 1.0, 0.3624], ["N", 0.1667, 0.1667, 0.3624], ["N", 0.3333, 0.5, 0.3624], ["N", 0.5, 0.8333, 0.3624], ["N", 0.5, 0.3333, 0.3624], ["N", 0.6667, 0.6667, 0.3624], ["N", 0.8333, 1.0, 0.3624], ["N", 0.6667, 0.1667, 0.3624], ["N", 0.8333, 0.5, 0.3624], ["N", 0.0, 0.8333, 0.3624], ["N", 1.0, 0.3333, 0.3624], ["H", 0.3333, 1.0, 0.3407], ["H", 0.1667, 0.1667, 0.3407], ["H", 0.3333, 0.5, 0.3407], ["H", 0.5, 0.8333, 0.3407], ["H", 0.6667, 0.6667, 0.3407], ["H", 0.6667, 0.1667, 0.3407], ["H", 0.8333, 0.5, 0.3407], ["H", 0.0, 0.8333, 0.3407], ["H", 1.0, 0.3333, 0.3407], ["Ga", 0.0004, 0.4966, 0.0015], ["Ga", 0.1736, 0.8324, 0.9991], ["Ga", 0.0033, 0.9992, 0.008], ["Ga", 0.1628, 0.3308, 0.9985], ["Ga", 0.3305, 0.6583, 0.0017], ["Ga", 0.3396, 0.1682, 0.9972], ["Ga", 0.5091, 0.5012, 0.9991], ["Ga", 0.67, 0.8302, 0.0001], ["Ga", 0.5002, 0.0004, 0.0028], ["Ga", 0.67, 0.3354, 0.9988], ["Ga", 0.8414, 0.6735, 0.9988], ["Ga", 0.8314, 0.1658, 0.0002], ["N", 0.1675, 0.6646, 0.0141], ["N", 0.3339, 0.0016, 0.0138], ["N", 0.1708, 0.1683, 0.0125], ["N", 0.3343, 0.4927, 0.0127], ["N", 0.5009, 0.8294, 0.0136], ["N", 0.502, 0.3322, 0.0132], ["N", 0.6723, 0.6683, 0.0138], ["N", 0.8346, 0.9994, 0.0133], ["N", 0.6683, 0.1675, 0.0139], ["N", 0.836, 0.5032, 0.0132], ["N", 0.0085, 0.8353, 0.0145], ["N", 0.9991, 0.3282, 0.0144], ["Ga", 0.1668, 0.6667, 0.0556], ["Ga", 0.3327, 0.0005, 0.0552], ["Ga", 0.1701, 0.1695, 0.0555], ["Ga", 0.3339, 0.4987, 0.0549], ["Ga", 0.5, 0.8326, 0.0555], ["Ga", 0.5004, 0.3331, 0.0546], ["Ga", 0.6673, 0.6664, 0.0551], ["Ga", 0.8316, 1.0, 0.0561], ["Ga", 0.6671, 0.1679, 0.0555], ["Ga", 0.8331, 0.5002, 0.0549], ["Ga", 0.0008, 0.831, 0.0562], ["Ga", 0.0003, 0.3328, 0.0556], ["N", 0.0, 0.5, 0.0689], ["N", 0.1667, 0.8333, 0.0689], ["N", 0.0, 0.0, 0.0689], ["N", 0.1667, 0.3333, 0.0689], ["N", 0.3333, 0.6667, 0.0689], ["N", 0.3333, 0.1667, 0.0689], ["N", 0.5, 0.5, 0.0689], ["N", 0.6667, 0.8333, 0.0689], ["N", 0.5, 0.0, 0.0689], ["N", 0.6667, 0.3333, 0.0689], ["N", 0.8333, 0.6667, 0.0689], ["N", 0.8333, 0.1667, 0.0689], ["Ga", 0.0, 0.5, 0.1105], ["Ga", 0.1667, 0.8333, 0.1105], ["Ga", 0.0, 0.0, 0.1105], ["Ga", 0.1667, 0.3333, 0.1105], ["Ga", 0.3333, 0.6667, 0.1105], ["Ga", 0.3333, 0.1667, 0.1105], ["Ga", 0.5, 0.5, 0.1105], ["Ga", 0.6667, 0.8333, 0.1105], ["Ga", 0.5, 0.0, 0.1105], ["Ga", 0.6667, 0.3333, 0.1105], ["Ga", 0.8333, 0.6667, 0.1105], ["Ga", 0.8333, 0.1667, 0.1105], ["N", 0.1667, 0.6667, 0.1242], ["N", 0.3333, 1.0, 0.1242], ["N", 0.1667, 0.1667, 0.1242], ["N", 0.3333, 0.5, 0.1242], ["N", 0.5, 0.8333, 0.1242], ["N", 0.5, 0.3333, 0.1242], ["N", 0.6667, 0.6667, 0.1242], ["N", 0.8333, 1.0, 0.1242], ["N", 0.6667, 0.1667, 0.1242], ["N", 0.8333, 0.5, 0.1242], ["N", 0.0, 0.8333, 0.1242], ["N", 1.0, 0.3333, 0.1242], ["Ga", 0.1667, 0.6667, 0.1658], ["Ga", 0.3333, 1.0, 0.1658], ["Ga", 0.1667, 0.1667, 0.1658], ["Ga", 0.3333, 0.5, 0.1658], ["Ga", 0.5, 0.8333, 0.1658], ["Ga", 0.5, 0.3333, 0.1658], ["Ga", 0.6667, 0.6667, 0.1658], ["Ga", 0.8333, 1.0, 0.1658], ["Ga", 0.6667, 0.1667, 0.1658], ["Ga", 0.8333, 0.5, 0.1658], ["Ga", 0.0, 0.8333, 0.1658], ["Ga", 1.0, 0.3333, 0.1658], ["N", 0.0, 0.5, 0.1794], ["N", 0.1667, 0.8333, 0.1794], ["N", 0.0, 0.0, 0.1794], ["N", 0.1667, 0.3333, 0.1794], ["N", 0.3333, 0.6667, 0.1794], ["N", 0.3333, 0.1667, 0.1794], ["N", 0.5, 0.5, 0.1794], ["N", 0.6667, 0.8333, 0.1794], ["N", 0.5, 0.0, 0.1794], ["N", 0.6667, 0.3333, 0.1794], ["N", 0.8333, 0.6667, 0.1794], ["N", 0.8333, 0.1667, 0.1794], ["Ga", 0.0, 0.5, 0.2211], ["Ga", 0.1667, 0.8333, 0.2211], ["Ga", 0.0, 0.0, 0.2211], ["Ga", 0.1667, 0.3333, 0.2211], ["Ga", 0.3333, 0.6667, 0.2211], ["Ga", 0.3333, 0.1667, 0.2211], ["Ga", 0.5, 0.5, 0.2211], ["Ga", 0.6667, 0.8333, 0.2211], ["Ga", 0.5, 0.0, 0.2211], ["Ga", 0.6667, 0.3333, 0.2211], ["Ga", 0.8333, 0.6667, 0.2211], ["Ga", 0.8333, 0.1667, 0.2211], ["N", 0.1667, 0.6667, 0.2347], ["N", 0.3333, 1.0, 0.2347], ["N", 0.1667, 0.1667, 0.2347], ["N", 0.3333, 0.5, 0.2347], ["N", 0.5, 0.8333, 0.2347], ["N", 0.5, 0.3333, 0.2347], ["N", 0.6667, 0.6667, 0.2347], ["N", 0.8333, 1.0, 0.2347], ["N", 0.6667, 0.1667, 0.2347], ["N", 0.8333, 0.5, 0.2347], ["N", 0.0, 0.8333, 0.2347], ["N", 1.0, 0.3333, 0.2347], ["H", 0.3333, 1.0, 0.2564], ["H", 0.1667, 0.1667, 0.2564], ["H", 0.3333, 0.5, 0.2564], ["H", 0.5, 0.8333, 0.2564], ["H", 0.6667, 0.6667, 0.2564], ["H", 0.6667, 0.1667, 0.2564], ["H", 0.8333, 0.5, 0.2564], ["H", 0.0, 0.8333, 0.2564], ["H", 1.0, 0.3333, 0.2564], ["O", 0.4945, 0.9846, 0.9634], ["O", 0.0099, 0.4963, 0.8378], ["O", 0.6871, 0.0982, 0.8894], ["La", 0.8224, 0.2019, 0.7736], ["Ti", 0.492, 0.3174, 0.6521], ["La", 0.789, 0.536, 0.7474], ["O", 0.3504, 0.0423, 0.8981], ["O", 0.4287, 0.9405, 0.7087], ["La", 0.1462, 0.641, 0.9288], ["La", 0.4212, 0.2274, 0.8647], ["Ti", 0.1585, 0.4889, 0.656], ["O", 0.1481, 0.0725, 0.8524], ["O", 0.497, 0.8382, 0.9148], ["O", 0.2113, 0.0953, 0.7743], ["O", 0.411, 0.3672, 0.7484], ["O", 0.6444, 0.4755, 0.7876], ["O", 0.3342, 0.1651, 0.9582], ["O", 0.3311, 0.1735, 0.6358], ["O", 0.8075, 0.7145, 0.8383], ["La", 0.4939, 0.8145, 0.7434], ["La", 0.7562, 0.9372, 0.9107], ["O", 0.74, 0.0479, 0.8112], ["N", 0.6739, 0.347, 0.6377], ["La", 0.7892, 0.489, 0.8247], ["La", 0.1408, 0.9129, 0.7436], ["La", 0.8052, 0.9987, 0.6662], ["O", 0.8084, 0.1729, 0.635], ["O", 0.8301, 0.1687, 0.96], ["O", 0.6652, 0.274, 0.8444], ["O", 0.9673, 0.1927, 0.9081], ["N", 0.4835, 0.5533, 0.8483], ["O", 0.9667, 0.1094, 0.7731], ["La", 0.8813, 0.3007, 0.8715], ["La", 0.739, 0.5403, 0.932], ["La", 0.3549, 0.4239, 0.9308], ["O", 0.1667, 0.3496, 0.6356], ["O", 0.7895, 0.6464, 0.6994], ["N", 0.2558, 0.1389, 0.714], ["La", 0.1119, 0.5568, 0.7895], ["La", 0.5533, 0.1589, 0.9277], ["O", 0.6749, 0.3381, 0.9601], ["O", 0.8708, 0.7158, 0.9613], ["O", 0.0121, 0.4725, 0.9632], ["O", 0.0126, 0.3685, 0.7416], ["N", 0.6575, 0.8141, 0.7061], ["Ti", 0.1204, 0.5301, 0.72], ["Ti", 0.9717, 0.3075, 0.9413], ["O", 0.9792, 0.9653, 0.895], ["O", 0.5991, 0.7518, 0.7786], ["La", 0.5741, 0.9893, 0.8463], ["O", 0.1385, 0.3182, 0.9584], ["O", 0.9226, 0.4079, 0.9139], ["O", 0.2753, 0.5929, 0.7406], ["Ti", 0.2855, 0.8679, 0.8071], ["Ti", 0.8209, 0.8155, 0.7173], ["O", 0.5033, 0.4701, 0.6314], ["La", 0.2611, 0.5408, 0.8554], ["O", 0.6436, 0.8271, 0.6372], ["O", 0.8067, 0.6795, 0.6364], ["N", 0.4454, 0.3899, 0.6837], ["Ti", 0.4904, 0.8242, 0.9513], ["Ti", 0.4358, 0.2819, 0.715], ["Ti", 0.6622, 0.187, 0.6522], ["O", 0.8674, 0.4345, 0.7832], ["La", 0.8104, 0.8724, 0.7946], ["O", 0.6814, 0.8643, 0.8613], ["O", 0.3338, 0.9159, 0.769], ["O", 0.3192, 0.6446, 0.6389], ["Ti", 0.0822, 0.1522, 0.8829], ["Ti", 0.6537, 0.6877, 0.8623], ["O", 0.0932, 0.7832, 0.8091], ["O", 0.1839, 0.8261, 0.9603], ["O", 0.012, 0.4911, 0.6371], ["O", 0.5873, 0.2638, 0.7351], ["La", 0.5934, 0.6355, 0.6676], ["O", 0.5176, 0.1895, 0.6807], ["O", 0.0412, 0.6307, 0.7361], ["O", 0.6895, 0.6838, 0.8999], ["O", 0.2441, 0.2293, 0.9001], ["O", 0.9629, 0.9676, 0.699], ["O", 0.645, 0.0576, 0.7442], ["O", 0.5368, 0.5143, 0.9604], ["La", 0.3419, 0.8532, 0.663], ["O", 0.5175, 0.0265, 0.6348], ["O", 0.6618, 0.8461, 0.9604], ["O", 0.0655, 0.7545, 0.9008], ["O", 0.1556, 0.6326, 0.6837], ["La", 0.1661, 0.1751, 0.6688], ["O", 0.2436, 0.5259, 0.9023], ["Ti", 0.583, 0.1161, 0.7131], ["La", 0.9448, 0.6401, 0.663], ["La", 0.1679, 0.2722, 0.7435], ["O", 0.1489, 0.8183, 0.6385], ["O", 0.9944, 0.028, 0.6371], ["La", 0.4624, 0.5224, 0.7966], ["O", 0.3388, 0.6539, 0.9616], ["O", 0.0776, 0.2739, 0.8548], ["O", 0.3946, 0.0354, 0.8261], ["O", 0.1405, 0.3926, 0.6908], ["O", 0.5498, 0.3499, 0.9044], ["O", 0.7254, 0.15, 0.6881], ["O", 0.2068, 0.4073, 0.7931], ["La", 0.1349, 0.1843, 0.8126], ["La", 0.1689, 0.982, 0.9301], ["N", 0.878, 0.788, 0.7534], ["La", 0.4486, 0.1936, 0.783], ["La", 0.0421, 0.8323, 0.8599], ["N", 0.3285, 0.7364, 0.8191], ["O", 0.3765, 0.289, 0.8161]]}, "structure_after_r2scan": {"lattice_angstrom": [[9.567, 5.524, 0.0], [-9.567, 5.524, 0.0], [0.0, 0.0, 46.993]], "sites_fractional": [["Ga", 1.0, 0.4991, 0.5972], ["Ga", 0.1642, 0.8328, 0.5994], ["Ga", 0.9991, 0.003, 0.5991], ["Ga", 0.1677, 0.3335, 0.5959], ["Ga", 0.3336, 0.6635, 0.5971], ["Ga", 0.3323, 0.1666, 0.5958], ["Ga", 0.5013, 0.498, 0.5938], ["Ga", 0.664, 0.8336, 0.5983], ["Ga", 0.5034, 0.0056, 0.595], ["Ga", 0.6699, 0.3386, 0.5967], ["Ga", 0.8297, 0.6698, 0.5988], ["Ga", 0.8328, 0.169, 0.5964], ["N", 0.1674, 0.6675, 0.5843], ["N", 0.3308, 0.998, 0.584], ["N", 0.1658, 0.1665, 0.5833], ["N", 0.3341, 0.5002, 0.5825], ["N", 0.4976, 0.8337, 0.5839], ["N", 0.5004, 0.3298, 0.5817], ["N", 0.6667, 0.6701, 0.583], ["N", 0.8313, 0.0003, 0.5841], ["N", 0.6686, 0.1713, 0.5821], ["N", 0.8368, 0.5059, 0.584], ["N", 0.9999, 0.8359, 0.585], ["N", 0.0003, 0.334, 0.5832], ["Ga", 0.1668, 0.6672, 0.5425], ["Ga", 0.3323, 0.9992, 0.5421], ["Ga", 0.166, 0.1662, 0.5419], ["Ga", 0.3332, 0.5002, 0.5414], ["Ga", 0.5, 0.8329, 0.5421], ["Ga", 0.5002, 0.3323, 0.5411], ["Ga", 0.6678, 0.6681, 0.5418], ["Ga", 0.8332, 0.9998, 0.5425], ["Ga", 0.6673, 0.1677, 0.5413], ["Ga", 0.834, 0.5013, 0.5423], ["Ga", 0.0001, 0.8338, 0.543], ["Ga", 0.9998, 0.3335, 0.5418], ["N", 0.0, 0.5, 0.5282], ["N", 0.1667, 0.8333, 0.5282], ["N", 0.0, 0.0, 0.5282], ["N", 0.1667, 0.3333, 0.5282], ["N", 0.3333, 0.6667, 0.5282], ["N", 0.3333, 0.1667, 0.5282], ["N", 0.5, 0.5, 0.5282], ["N", 0.6667, 0.8333, 0.5282], ["N", 0.5, 0.0, 0.5282], ["N", 0.6667, 0.3333, 0.5282], ["N", 0.8333, 0.6667, 0.5282], ["N", 0.8333, 0.1667, 0.5282], ["Ga", 0.0, 0.5, 0.4865], ["Ga", 0.1667, 0.8333, 0.4865], ["Ga", 0.0, 0.0, 0.4865], ["Ga", 0.1667, 0.3333, 0.4865], ["Ga", 0.3333, 0.6667, 0.4865], ["Ga", 0.3333, 0.1667, 0.4865], ["Ga", 0.5, 0.5, 0.4865], ["Ga", 0.6667, 0.8333, 0.4865], ["Ga", 0.5, 0.0, 0.4865], ["Ga", 0.6667, 0.3333, 0.4865], ["Ga", 0.8333, 0.6667, 0.4865], ["Ga", 0.8333, 0.1667, 0.4865], ["N", 0.1667, 0.6667, 0.4729], ["N", 0.3333, 1.0, 0.4729], ["N", 0.1667, 0.1667, 0.4729], ["N", 0.3333, 0.5, 0.4729], ["N", 0.5, 0.8333, 0.4729], ["N", 0.5, 0.3333, 0.4729], ["N", 0.6667, 0.6667, 0.4729], ["N", 0.8333, 1.0, 0.4729], ["N", 0.6667, 0.1667, 0.4729], ["N", 0.8333, 0.5, 0.4729], ["N", 0.0, 0.8333, 0.4729], ["N", 1.0, 0.3333, 0.4729], ["Ga", 0.1667, 0.6667, 0.4313], ["Ga", 0.3333, 1.0, 0.4313], ["Ga", 0.1667, 0.1667, 0.4313], ["Ga", 0.3333, 0.5, 0.4313], ["Ga", 0.5, 0.8333, 0.4313], ["Ga", 0.5, 0.3333, 0.4313], ["Ga", 0.6667, 0.6667, 0.4313], ["Ga", 0.8333, 1.0, 0.4313], ["Ga", 0.6667, 0.1667, 0.4313], ["Ga", 0.8333, 0.5, 0.4313], ["Ga", 0.0, 0.8333, 0.4313], ["Ga", 1.0, 0.3333, 0.4313], ["N", 0.0, 0.5, 0.4176], ["N", 0.1667, 0.8333, 0.4176], ["N", 0.0, 0.0, 0.4176], ["N", 0.1667, 0.3333, 0.4176], ["N", 0.3333, 0.6667, 0.4176], ["N", 0.3333, 0.1667, 0.4176], ["N", 0.5, 0.5, 0.4176], ["N", 0.6667, 0.8333, 0.4176], ["N", 0.5, 0.0, 0.4176], ["N", 0.6667, 0.3333, 0.4176], ["N", 0.8333, 0.6667, 0.4176], ["N", 0.8333, 0.1667, 0.4176], ["Ga", 0.0, 0.5, 0.376], ["Ga", 0.1667, 0.8333, 0.376], ["Ga", 0.0, 0.0, 0.376], ["Ga", 0.1667, 0.3333, 0.376], ["Ga", 0.3333, 0.6667, 0.376], ["Ga", 0.3333, 0.1667, 0.376], ["Ga", 0.5, 0.5, 0.376], ["Ga", 0.6667, 0.8333, 0.376], ["Ga", 0.5, 0.0, 0.376], ["Ga", 0.6667, 0.3333, 0.376], ["Ga", 0.8333, 0.6667, 0.376], ["Ga", 0.8333, 0.1667, 0.376], ["N", 0.1667, 0.6667, 0.3624], ["N", 0.3333, 1.0, 0.3624], ["N", 0.1667, 0.1667, 0.3624], ["N", 0.3333, 0.5, 0.3624], ["N", 0.5, 0.8333, 0.3624], ["N", 0.5, 0.3333, 0.3624], ["N", 0.6667, 0.6667, 0.3624], ["N", 0.8333, 1.0, 0.3624], ["N", 0.6667, 0.1667, 0.3624], ["N", 0.8333, 0.5, 0.3624], ["N", 0.0, 0.8333, 0.3624], ["N", 1.0, 0.3333, 0.3624], ["H", 0.3333, 1.0, 0.3407], ["H", 0.1667, 0.1667, 0.3407], ["H", 0.3333, 0.5, 0.3407], ["H", 0.5, 0.8333, 0.3407], ["H", 0.6667, 0.6667, 0.3407], ["H", 0.6667, 0.1667, 0.3407], ["H", 0.8333, 0.5, 0.3407], ["H", 0.0, 0.8333, 0.3407], ["H", 1.0, 0.3333, 0.3407], ["Ga", 0.9969, 0.493, 0.0026], ["Ga", 0.1724, 0.8374, 0.9992], ["Ga", 0.003, 0.0008, 0.007], ["Ga", 0.1599, 0.3295, 0.0009], ["Ga", 0.3287, 0.662, 0.0009], ["Ga", 0.3374, 0.1723, 0.9972], ["Ga", 0.5053, 0.5025, 0.9993], ["Ga", 0.6689, 0.8304, 0.9989], ["Ga", 0.5001, 0.001, 0.9994], ["Ga", 0.6679, 0.3353, 0.9996], ["Ga", 0.8446, 0.667, 0.9989], ["Ga", 0.8329, 0.1678, 0.9985], ["N", 0.1649, 0.6663, 0.0138], ["N", 0.3373, 0.0057, 0.013], ["N", 0.1694, 0.1678, 0.014], ["N", 0.3324, 0.4965, 0.0131], ["N", 0.5009, 0.8317, 0.0128], ["N", 0.5005, 0.3349, 0.0136], ["N", 0.6749, 0.6691, 0.0128], ["N", 0.8333, 0.9999, 0.0125], ["N", 0.6675, 0.1657, 0.0129], ["N", 0.8342, 0.4991, 0.0147], ["N", 0.0057, 0.8359, 0.0143], ["N", 0.9958, 0.3258, 0.0156], ["Ga", 0.1666, 0.667, 0.0552], ["Ga", 0.3341, 0.0015, 0.0545], ["Ga", 0.1694, 0.1685, 0.0558], ["Ga", 0.3339, 0.4997, 0.0549], ["Ga", 0.5001, 0.8335, 0.0547], ["Ga", 0.5, 0.3333, 0.0547], ["Ga", 0.6677, 0.6667, 0.0545], ["Ga", 0.8315, 0.0003, 0.0555], ["Ga", 0.6666, 0.1669, 0.0546], ["Ga", 0.8327, 0.4997, 0.0554], ["Ga", 0.0007, 0.8315, 0.0559], ["Ga", 0.9991, 0.332, 0.0561], ["N", 0.0, 0.5, 0.0689], ["N", 0.1667, 0.8333, 0.0689], ["N", 0.0, 0.0, 0.0689], ["N", 0.1667, 0.3333, 0.0689], ["N", 0.3333, 0.6667, 0.0689], ["N", 0.3333, 0.1667, 0.0689], ["N", 0.5, 0.5, 0.0689], ["N", 0.6667, 0.8333, 0.0689], ["N", 0.5, 0.0, 0.0689], ["N", 0.6667, 0.3333, 0.0689], ["N", 0.8333, 0.6667, 0.0689], ["N", 0.8333, 0.1667, 0.0689], ["Ga", 0.0, 0.5, 0.1105], ["Ga", 0.1667, 0.8333, 0.1105], ["Ga", 0.0, 0.0, 0.1105], ["Ga", 0.1667, 0.3333, 0.1105], ["Ga", 0.3333, 0.6667, 0.1105], ["Ga", 0.3333, 0.1667, 0.1105], ["Ga", 0.5, 0.5, 0.1105], ["Ga", 0.6667, 0.8333, 0.1105], ["Ga", 0.5, 0.0, 0.1105], ["Ga", 0.6667, 0.3333, 0.1105], ["Ga", 0.8333, 0.6667, 0.1105], ["Ga", 0.8333, 0.1667, 0.1105], ["N", 0.1667, 0.6667, 0.1242], ["N", 0.3333, 1.0, 0.1242], ["N", 0.1667, 0.1667, 0.1242], ["N", 0.3333, 0.5, 0.1242], ["N", 0.5, 0.8333, 0.1242], ["N", 0.5, 0.3333, 0.1242], ["N", 0.6667, 0.6667, 0.1242], ["N", 0.8333, 1.0, 0.1242], ["N", 0.6667, 0.1667, 0.1242], ["N", 0.8333, 0.5, 0.1242], ["N", 0.0, 0.8333, 0.1242], ["N", 1.0, 0.3333, 0.1242], ["Ga", 0.1667, 0.6667, 0.1658], ["Ga", 0.3333, 1.0, 0.1658], ["Ga", 0.1667, 0.1667, 0.1658], ["Ga", 0.3333, 0.5, 0.1658], ["Ga", 0.5, 0.8333, 0.1658], ["Ga", 0.5, 0.3333, 0.1658], ["Ga", 0.6667, 0.6667, 0.1658], ["Ga", 0.8333, 1.0, 0.1658], ["Ga", 0.6667, 0.1667, 0.1658], ["Ga", 0.8333, 0.5, 0.1658], ["Ga", 0.0, 0.8333, 0.1658], ["Ga", 1.0, 0.3333, 0.1658], ["N", 0.0, 0.5, 0.1794], ["N", 0.1667, 0.8333, 0.1794], ["N", 0.0, 0.0, 0.1794], ["N", 0.1667, 0.3333, 0.1794], ["N", 0.3333, 0.6667, 0.1794], ["N", 0.3333, 0.1667, 0.1794], ["N", 0.5, 0.5, 0.1794], ["N", 0.6667, 0.8333, 0.1794], ["N", 0.5, 0.0, 0.1794], ["N", 0.6667, 0.3333, 0.1794], ["N", 0.8333, 0.6667, 0.1794], ["N", 0.8333, 0.1667, 0.1794], ["Ga", 0.0, 0.5, 0.2211], ["Ga", 0.1667, 0.8333, 0.2211], ["Ga", 0.0, 0.0, 0.2211], ["Ga", 0.1667, 0.3333, 0.2211], ["Ga", 0.3333, 0.6667, 0.2211], ["Ga", 0.3333, 0.1667, 0.2211], ["Ga", 0.5, 0.5, 0.2211], ["Ga", 0.6667, 0.8333, 0.2211], ["Ga", 0.5, 0.0, 0.2211], ["Ga", 0.6667, 0.3333, 0.2211], ["Ga", 0.8333, 0.6667, 0.2211], ["Ga", 0.8333, 0.1667, 0.2211], ["N", 0.1667, 0.6667, 0.2347], ["N", 0.3333, 1.0, 0.2347], ["N", 0.1667, 0.1667, 0.2347], ["N", 0.3333, 0.5, 0.2347], ["N", 0.5, 0.8333, 0.2347], ["N", 0.5, 0.3333, 0.2347], ["N", 0.6667, 0.6667, 0.2347], ["N", 0.8333, 1.0, 0.2347], ["N", 0.6667, 0.1667, 0.2347], ["N", 0.8333, 0.5, 0.2347], ["N", 0.0, 0.8333, 0.2347], ["N", 1.0, 0.3333, 0.2347], ["H", 0.3333, 1.0, 0.2564], ["H", 0.1667, 0.1667, 0.2564], ["H", 0.3333, 0.5, 0.2564], ["H", 0.5, 0.8333, 0.2564], ["H", 0.6667, 0.6667, 0.2564], ["H", 0.6667, 0.1667, 0.2564], ["H", 0.8333, 0.5, 0.2564], ["H", 0.0, 0.8333, 0.2564], ["H", 1.0, 0.3333, 0.2564], ["O", 0.5009, 0.986, 0.9595], ["O", 0.0362, 0.4927, 0.838], ["O", 0.7159, 0.0946, 0.8887], ["La", 0.8365, 0.2154, 0.7741], ["Ti", 0.4965, 0.3194, 0.6521], ["La", 0.7939, 0.537, 0.7462], ["O", 0.4285, 0.0731, 0.8947], ["O", 0.4269, 0.9449, 0.7104], ["La", 0.1045, 0.6395, 0.9351], ["La", 0.4706, 0.2523, 0.8636], ["Ti", 0.1636, 0.4906, 0.6547], ["O", 0.1086, 0.0475, 0.8524], ["O", 0.5013, 0.8071, 0.9113], ["O", 0.2307, 0.0989, 0.776], ["O", 0.4327, 0.3811, 0.7483], ["O", 0.6535, 0.4551, 0.789], ["O", 0.3204, 0.1862, 0.9589], ["O", 0.3346, 0.1788, 0.6357], ["O", 0.7659, 0.6889, 0.8324], ["La", 0.498, 0.8153, 0.7443], ["La", 0.7816, 0.9433, 0.911], ["O", 0.751, 0.058, 0.8111], ["N", 0.6731, 0.3432, 0.6372], ["La", 0.8315, 0.5101, 0.8228], ["La", 0.1496, 0.925, 0.7435], ["La", 0.8115, 0.0017, 0.6666], ["O", 0.8116, 0.1749, 0.6354], ["O", 0.8301, 0.1648, 0.958], ["O", 0.6993, 0.2881, 0.8421], ["O", 0.9873, 0.1963, 0.9086], ["N", 0.4719, 0.562, 0.8543], ["O", 0.986, 0.1277, 0.776], ["La", 0.9015, 0.3027, 0.8701], ["La", 0.7061, 0.5415, 0.9336], ["La", 0.3175, 0.4023, 0.9341], ["O", 0.1714, 0.3493, 0.635], ["O", 0.7878, 0.6512, 0.6998], ["N", 0.2658, 0.1484, 0.7152], ["La", 0.1501, 0.5741, 0.7878], ["La", 0.6275, 0.1872, 0.9252], ["O", 0.6655, 0.3439, 0.9615], ["O", 0.8908, 0.6773, 0.9615], ["O", 0.9999, 0.4552, 0.9653], ["O", 0.0255, 0.3697, 0.7421], ["N", 0.6627, 0.8205, 0.7066], ["Ti", 0.1189, 0.5225, 0.7173], ["Ti", 0.9781, 0.3092, 0.9392], ["O", 0.0159, 0.9794, 0.9038], ["O", 0.6022, 0.7606, 0.7812], ["La", 0.5802, 0.9897, 0.8461], ["O", 0.1271, 0.3055, 0.9621], ["O", 0.8881, 0.3792, 0.9159], ["O", 0.2731, 0.604, 0.7393], ["Ti", 0.2705, 0.8674, 0.8137], ["Ti", 0.8253, 0.8197, 0.7183], ["O", 0.5116, 0.4746, 0.6316], ["La", 0.2638, 0.5772, 0.8633], ["O", 0.6496, 0.8295, 0.6376], ["O", 0.8189, 0.6749, 0.6379], ["N", 0.4469, 0.3919, 0.6834], ["Ti", 0.4896, 0.8179, 0.9476], ["Ti", 0.4474, 0.291, 0.7151], ["Ti", 0.6648, 0.1885, 0.653], ["O", 0.9087, 0.4675, 0.7811], ["La", 0.8196, 0.8875, 0.7964], ["O", 0.709, 0.877, 0.8601], ["O", 0.2678, 0.8348, 0.7739], ["O", 0.3266, 0.6431, 0.6374], ["Ti", 0.1044, 0.1566, 0.8836], ["Ti", 0.6535, 0.6917, 0.862], ["O", 0.078, 0.7795, 0.8228], ["O", 0.1927, 0.8475, 0.9609], ["O", 0.016, 0.4968, 0.6373], ["O", 0.6009, 0.2745, 0.7346], ["La", 0.6041, 0.6372, 0.6681], ["O", 0.5246, 0.1952, 0.6811], ["O", 0.0092, 0.6057, 0.7225], ["O", 0.7515, 0.7101, 0.8957], ["O", 0.278, 0.2335, 0.8976], ["O", 0.9694, 0.9662, 0.6991], ["O", 0.6387, 0.0633, 0.7477], ["O", 0.5156, 0.5197, 0.9604], ["La", 0.3593, 0.8501, 0.6633], ["O", 0.5224, 0.0292, 0.6346], ["O", 0.6612, 0.8383, 0.959], ["O", 0.1266, 0.7772, 0.897], ["O", 0.1788, 0.6363, 0.6818], ["La", 0.1726, 0.1794, 0.6696], ["O", 0.1799, 0.4895, 0.9114], ["Ti", 0.5866, 0.118, 0.7142], ["La", 0.9655, 0.6539, 0.6669], ["La", 0.1881, 0.287, 0.7454], ["O", 0.1654, 0.8243, 0.6393], ["O", 0.0001, 0.03, 0.6375], ["La", 0.4904, 0.5329, 0.8013], ["O", 0.3302, 0.6617, 0.9611], ["O", 0.1041, 0.2848, 0.8574], ["O", 0.4136, 0.0481, 0.8234], ["O", 0.1347, 0.389, 0.6894], ["O", 0.6145, 0.3674, 0.9002], ["O", 0.7261, 0.1463, 0.6892], ["O", 0.2419, 0.4247, 0.792], ["La", 0.1569, 0.1974, 0.8142], ["La", 0.2414, 0.0087, 0.9249], ["N", 0.8876, 0.7939, 0.7543], ["La", 0.4737, 0.2121, 0.7836], ["La", 0.9973, 0.8179, 0.8667], ["N", 0.3388, 0.7608, 0.8276], ["O", 0.3958, 0.2991, 0.8183]]}, "definitions": "The barrier for holes is the channel's valence edge less the insulator's, and that for electrons is the insulator's conduction edge less the channel's. By our own rule, the glass's valence edge passes over one filled level for every 20 anions, which in oxides usually puts it 0.2 to 0.7 eV under the highest, and with nitrogen can put it further. Its conduction edge passes over up to as many empty levels that are spread over fewer than ten atoms.", "run_times": ["r²SCAN and HSE06 on the channel's crystal (4 atoms): 11 s on 16 vCPUs (Intel Xeon).", "melt, quench and vibrations of the glass with PET-MAD, 6 runs (95 atoms): 1,873 to 1,937 s each on 4 vCPUs (AMD EPYC).", "r²SCAN relaxation of the glass in the DFT code, 6 runs (95 atoms): 375 to 842 s each on 16 vCPUs (Intel Xeon).", "levels of the glass in the DFT code, once with HSE06 and twice with dielectric-dependent PBE0, 6 runs (95 atoms): 301 to 638 s each on 16 vCPUs (AMD EPYC, Intel Xeon).", "melt and quench of the insulator on the channel with PET-MAD, 10 runs (277 atoms): 719 to 3,154 s each on 16 vCPUs (AMD EPYC, Intel Xeon).", "r²SCAN relaxation of the stack in the DFT code, 10 runs (367 atoms): 475 to 1,443 s each on 16 vCPUs (AMD EPYC, Intel Xeon)."]}